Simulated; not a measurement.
{"material": "amorphous Hf₆₉La₂₆Zr₅ oxynitride with 7% N", "family": "amorphous high-κ oxides", "design": {"base": "Hf", "second": "La", "second_percent": 26, "third": "Zr", "third_percent": 5, "fourth": null, "fourth_percent": 0, "nitrogen": 7}, "nominal_atomic_percent": {"Hf": 24.58, "La": 9.26, "N": 4.51, "O": 59.87, "Zr": 1.78}, "method": "One cell of this glass, which learned potentials quenched from the melt and DFT then relaxed. One cell's values scatter about the glass's. Springs kept the hot anions from pairing. So fast a quench leaves more disorder than a real glass has, and the composition may really crystallise or unmix. VASP then calculated the cells in r²SCAN+rVV10 at one k-point, without spin. A cell counts as relaxed if no force is over 0.15 eV/Å. A learned potential proposes how the ions follow a strain or a field, and directions in which it slides are pinned. That can leave one cell's modulus a fifth too high. The moduli are Voigt's averages, an upper bound. Neighbours are counted within 1.32 times the cation's usual distance to its three nearest anions, and their means are over the cations. The mean bond length averages each kind of bond's median. The formation energy is from the elements' crystals and molecules, whose runs had their own cutoff and k-meshes, with no correction. The electrons' responses are plain r²SCAN's. The spectrum is of independent electrons on a finer mesh, with the empty bands raised by HSE06's shift. Tauc's line is fitted where α is 30,000 to 200,000 per cm, and no gap is given where it ends well below the cells' lowest transitions. The index is at 633 nm, from ε∞ in a finite field, with that spectrum's dispersion.", "check_against_measurements": {"summary": "Against measurements on dense films and bulk glasses of oxides and oxynitrides, this method's mean error, and its root-mean-square error in a change, were: density 1% low and 5% (45 cases); Young's modulus 18% low and 21% (29 cases); index 1% high and 3% (34 cases); dielectric constant κ 3% low and 37% (76 cases); Tauc gap 13% low and 23% (31 cases, and 1 with no value). Over amorphous materials of all sorts, they were 1% high and 2% for 50 bond lengths, and 1% high and 13% for 53 coordination numbers. No formation energy or thermal conductivity was compared.", "properties": {"density": {"bar": "met", "least_change_taken_as_resolved": "12%"}, "Young's modulus": {"bar": "missed, with an error in a change of 21% (23% among films), against a bar of 11% and 64% for predicting no change", "least_change_taken_as_resolved": "26%"}, "refractive index": {"bar": "missed, with an error in a change of 4.1% among films, against a bar of 3.5% and 19% for predicting no change", "least_change_taken_as_resolved": "7%"}, "dielectric constant κ": {"bar": "missed, with an error in a change of 37% (45% among films), against a bar of 15% and 90% for predicting no change", "least_change_taken_as_resolved": "57%"}, "Tauc gap": {"bar": "missed, with an error in a change of 23%, against a bar of 9% and 39% for predicting no change", "least_change_taken_as_resolved": "26%"}, "mean bond length": {"bar": "missed, with an error in a change of 2.7% among films, against a bar of 2% and 22% for predicting no change", "least_change_taken_as_resolved": "4%"}, "mean coordination number": {"bar": "missed, with an error in a change of 13% (15% among films), against a bar of 10% and 69% for predicting no change", "least_change_taken_as_resolved": "17%"}}}, "atoms_in_the_cell": {"Hf": 25, "La": 9, "N": 5, "O": 60, "Zr": 2}, "density_g_per_cm3": 8.364, "youngs_modulus_gpa": 130.387, "mean_coordination": 6.444, "mean_bond_length_angstrom": 2.23, "formation_energy_ev_per_atom": -3.579, "bulk_modulus_gpa": 116.058, "shear_modulus_gpa": 49.661, "failures": [], "structure_from_the_learned_potential": {"cubic_cell_side_angstrom": 11.114, "positions_angstrom": {"Hf": [[10.798, 2.354, 6.091], [10.976, 9.143, 10.93], [2.153, 10.797, 6.259], [1.058, 5.883, 5.595], [3.702, 7.76, 6.275], [6.759, 9.016, 5.062], [4.513, 0.802, 0.201], [9.422, 6.543, 3.948], [2.789, 7.069, 9.062], [11.009, 5.543, 11.019], [2.676, 10.281, 3.118], [1.114, 3.988, 8.604], [8.146, 3.662, 3.923], [5.873, 6.045, 9.382], [6.244, 2.856, 9.412], [7.659, 4.574, 0.942], [8.756, 5.322, 7.297], [8.178, 9.042, 2.158], [2.554, 10.299, 9.361], [8.213, 8.018, 10.05], [2.318, 6.462, 2.868], [9.404, 2.853, 9.17], [10.452, 0.156, 8.652], [0.268, 3.832, 2.499], [2.495, 2.617, 4.311]], "La": [[9.797, 8.664, 6.864], [7.692, 1.115, 6.333], [10.436, 0.279, 3.388], [8.284, 0.748, 0.521], [4.931, 8.288, 1.13], [5.777, 1.182, 3.313], [3.472, 4.177, 0.538], [5.78, 10.162, 8.514], [5.574, 4.894, 5.991]], "N": [[3.505, 0.217, 7.804], [6.865, 4.65, 8.15], [9.632, 9.552, 9.407], [1.158, 5.484, 1.453], [7.36, 9.233, 0.367]], "O": [[9.995, 10.051, 1.302], [0.994, 3.371, 10.605], [6.408, 8.582, 3.073], [6.568, 2.928, 4.874], [6.082, 10.875, 5.127], [8.661, 7.123, 8.158], [1.366, 11.071, 1.874], [0.967, 10.123, 7.727], [0.401, 6.933, 3.993], [4.43, 10.645, 1.881], [0.593, 4.179, 6.589], [6.288, 0.856, 10.289], [7.922, 5.33, 5.41], [7.977, 3.027, 10.572], [2.68, 0.908, 10.651], [10.203, 6.428, 6.118], [10.534, 2.023, 1.802], [0.133, 2.168, 8.246], [2.949, 3.901, 8.153], [10.066, 4.553, 3.889], [5.825, 2.003, 7.575], [3.531, 8.763, 8.115], [9.704, 4.481, 0.971], [1.743, 4.579, 3.974], [4.007, 5.865, 2.055], [4.76, 2.296, 1.463], [8.022, 11.007, 2.812], [10.183, 0.407, 6.551], [7.73, 5.371, 2.788], [1.833, 6.987, 7.12], [3.932, 3.224, 5.613], [1.76, 8.482, 10.186], [5.816, 4.409, 10.796], [5.647, 7.576, 5.819], [10.122, 4.754, 9.033], [2.019, 2.753, 2.068], [1.874, 1.714, 6.187], [9.156, 3.246, 7.083], [9.369, 7.462, 2.251], [4.147, 6.567, 10.455], [0.716, 10.855, 10.185], [7.549, 2.81, 2.169], [2.815, 8.39, 2.409], [7.496, 6.263, 10.842], [1.393, 5.746, 9.595], [4.32, 9.963, 10.375], [8.493, 1.111, 8.581], [3.359, 9.454, 5.282], [4.411, 6.274, 7.821], [7.662, 9.705, 6.855], [3.427, 0.874, 4.021], [9.177, 2.039, 4.709], [3.029, 6.495, 4.889], [8.687, 8.399, 4.683], [0.504, 2.312, 4.203], [6.349, 8.001, 9.157], [1.103, 10.4, 4.511], [10.147, 7.312, 10.771], [10.179, 1.416, 10.411], [4.344, 2.494, 9.705]], "Zr": [[0.892, 1.46, 0.458], [3.793, 2.199, 7.498]]}}, "structure_relaxed_by_dft": {"cubic_cell_side_angstrom": 11.119, "positions_angstrom": {"Hf": [[10.808, 2.352, 6.101], [10.994, 9.156, 10.948], [2.163, 10.812, 6.244], [1.059, 5.876, 5.582], [3.694, 7.756, 6.284], [6.751, 9.017, 5.065], [4.505, 0.805, 0.183], [9.429, 6.544, 3.947], [2.791, 7.072, 9.07], [11.017, 5.548, 11.021], [2.682, 10.279, 3.12], [1.12, 4.001, 8.599], [8.147, 3.665, 3.923], [5.869, 6.047, 9.396], [6.267, 2.843, 9.415], [7.667, 4.57, 0.937], [8.765, 5.32, 7.302], [8.181, 9.054, 2.166], [2.546, 10.305, 9.355], [8.228, 8.013, 10.059], [2.331, 6.463, 2.869], [9.451, 2.867, 9.203], [10.444, 0.155, 8.662], [0.255, 3.83, 2.496], [2.49, 2.627, 4.305]], "La": [[9.804, 8.662, 6.861], [7.702, 1.122, 6.326], [10.441, 0.284, 3.397], [8.3, 0.772, 0.546], [4.952, 8.319, 1.12], [5.761, 1.187, 3.307], [3.457, 4.188, 0.526], [5.817, 10.163, 8.538], [5.579, 4.904, 5.999]], "N": [[3.526, 0.214, 7.805], [6.867, 4.661, 8.148], [9.628, 9.558, 9.425], [1.17, 5.477, 1.452], [7.334, 9.235, 0.377]], "O": [[9.975, 10.063, 1.307], [0.922, 3.376, 10.592], [6.398, 8.595, 3.073], [6.569, 2.911, 4.862], [6.082, 10.88, 5.127], [8.664, 7.132, 8.16], [1.355, 11.045, 1.869], [0.975, 10.15, 7.721], [0.403, 6.937, 3.987], [4.417, 10.658, 1.883], [0.618, 4.171, 6.585], [6.309, 0.864, 10.321], [7.923, 5.308, 5.409], [8.002, 3.056, 10.573], [2.664, 0.917, 10.646], [10.202, 6.417, 6.112], [10.52, 2.015, 1.81], [0.145, 2.166, 8.246], [2.976, 3.89, 8.214], [10.079, 4.552, 3.899], [5.837, 2.02, 7.567], [3.516, 8.774, 8.108], [9.721, 4.477, 0.975], [1.733, 4.578, 3.96], [4.012, 5.824, 2.075], [4.732, 2.292, 1.465], [8.012, 11.024, 2.828], [10.173, 0.403, 6.549], [7.776, 5.38, 2.783], [1.834, 6.962, 7.13], [3.92, 3.254, 5.603], [1.762, 8.493, 10.182], [5.826, 4.398, 10.789], [5.636, 7.571, 5.809], [10.13, 4.782, 9.023], [1.995, 2.736, 2.045], [1.882, 1.719, 6.186], [9.179, 3.253, 7.107], [9.375, 7.474, 2.248], [4.148, 6.57, 10.469], [0.707, 10.855, 10.18], [7.547, 2.815, 2.163], [2.825, 8.386, 2.412], [7.511, 6.252, 10.841], [1.41, 5.739, 9.609], [4.32, 9.983, 10.378], [8.487, 1.158, 8.6], [3.359, 9.444, 5.276], [4.416, 6.288, 7.833], [7.657, 9.711, 6.856], [3.411, 0.866, 4.041], [9.184, 2.061, 4.725], [3.019, 6.487, 4.893], [8.681, 8.402, 4.679], [0.504, 2.308, 4.209], [6.359, 8.005, 9.163], [1.101, 10.405, 4.517], [10.167, 7.328, 10.781], [10.187, 1.403, 10.426], [4.369, 2.453, 9.718]], "Zr": [[0.891, 1.454, 0.464], [3.808, 2.201, 7.498]]}}, "run_times": ["melt and quench on the learned potential PET-MAD-S 1.6 (with VASP's single points, to correct its pressure), 6 runs (101 atoms): 7,143 to 11,979 s each on 4 vCPUs (AMD EPYC).", "r²SCAN+rVV10 relaxation in VASP, 6 runs (101 atoms): 568 to 5,389 s each on 16 vCPUs (AMD EPYC, Intel Xeon).", "r²SCAN response to a field in VASP, 4 runs (101 atoms): 2,280 to 4,206 s each on 16 vCPUs (AMD EPYC).", "r²SCAN+rVV10 force constants in VASP, 4 runs (101 atoms): 555 to 1,772 s each on 16 vCPUs (AMD EPYC, Intel Xeon).", "r²SCAN+rVV10 elastic constants in VASP, 6 runs (101 atoms): 830 to 2,378 s each on 16 vCPUs (AMD EPYC, Intel Xeon).", "HSE06 levels in VASP, 4 runs (101 atoms): 349 to 986 s each on 16 vCPUs (AMD EPYC, Intel Xeon).", "r²SCAN optical spectrum in VASP, 4 runs (101 atoms): 990 to 1,593 s each on 16 vCPUs (AMD EPYC)."]}